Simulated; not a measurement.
{"formula": "Ti4Nb2Ga3C3", "space_group": "C2/c", "property": "electric field gradients and quadrupole couplings", "method": {"name": "r²SCAN", "program": "dft", "known_error": "In our tests on 74 crystals, 83 quadrupole couplings of various elements lay typically 10% from the measured ones, and within 25% four times in five, though small ones can be far off."}, "notes": ["The gradients are for atoms at rest. Vzz is the tensor's principal value of largest size. A coupling is the size of eQVzz/h, for the isotope's tabulated quadrupole moment Q (Stone, IAEA, INDC(NDS)-0833, 2021). A site's number counts its element's sites in the structure's order."], "caution": "Some of these results are doubtful; see the notes after them.", "values": {"sites": {"Ti1": {"Vzz_1e21_V_per_m2": 1.54, "asymmetry": 0.27, "isotope": "49Ti", "quadrupole_coupling_size_MHz": 9.21, "highest_NQR_line_MHz": 1.96}, "Ti2": {"Vzz_1e21_V_per_m2": 1.52, "asymmetry": 0.26, "isotope": "49Ti", "quadrupole_coupling_size_MHz": 9.09, "highest_NQR_line_MHz": 1.94}, "Nb": {"Vzz_1e21_V_per_m2": 4.28, "asymmetry": 0.15, "isotope": "93Nb", "quadrupole_coupling_size_MHz": 33.1, "highest_NQR_line_MHz": 5.51}, "Ga1": {"Vzz_1e21_V_per_m2": -14.7, "asymmetry": 0.07, "Vzz_axis": "at 39° to its shortest bond (to Ti)", "isotope": "69Ga", "quadrupole_coupling_size_MHz": 61.0, "highest_NQR_line_MHz": 30.5}, "Ga2": {"Vzz_1e21_V_per_m2": -14.8, "asymmetry": 0.07, "Vzz_axis": "at 38° to its shortest bond (to Ti)", "isotope": "69Ga", "quadrupole_coupling_size_MHz": 61.2, "highest_NQR_line_MHz": 30.6}, "C1": {"Vzz_1e21_V_per_m2": 0.24, "asymmetry": 0.83}, "C2": {"Vzz_1e21_V_per_m2": 0.17, "asymmetry": 0.33}}}, "structure": {"cell": {"a": 9.279, "b": 5.359, "c": 13.71, "beta": 103.05}, "sites": [["Ti", "8f", 0.1121, 0.0823, 0.0864], ["Ti", "8f", 0.2207, 0.084, 0.4136], ["Nb", "8f", 0.0539, 0.4161, 0.91], ["Ga", "4e", 0, 0.9317, 0.25], ["Ga", "8f", 0.174, 0.4092, 0.2498], ["C", "4c", 0.25, 0.25, 0], ["C", "8f", 0.0841, 0.2477, 0.5]], "relaxed_in": "r²SCAN", "starting_structure": "a calculated one from the Open Quantum Materials Database"}, "ground_state": {"method": "r²SCAN", "program": "dft", "energy_above_hull_meV_per_atom": 2, "magnetic_order": "none"}, "notes_on_the_results": {"notes": ["By Löwdin's projections, Ga1's p orbital along the axis of Vzz holds 1.04 electrons, and the two across it 0.65 each on average; Ga2's p orbital along the axis of Vzz holds 1.04 electrons, and the two across it 0.65 each on average. These counts move charge from anions to cations, so they compare only between sites with like neighbours, and to about 0.03 electron. In our tests such counts followed large changes of a gradient, but not always those of about 10%.", "At Ti1, Ti2, Nb, C1 and C2, a coarser mesh of k-points may change the gradient by up to a quarter, or by 0.04 × 10²¹ V/m² where it is small.", "Where the asymmetry is near 1, Vzz's sign and axis say little."]}, "run_times": {"this_property": ["r²SCAN single point with electric field gradients, 2 runs (24 atoms): 27 s (300 k-points) and 38 s (576 k-points) on 16 vCPUs (AMD EPYC).", "r²SCAN single point (24 atoms, 300 k-points): 30 s on 16 vCPUs (AMD EPYC).", "Together these used 25 vCPU-minutes."]}}